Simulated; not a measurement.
{"formula": "Zr2CoIrBi2", "space_group": "Pm", "property": "refractive index and optical absorption", "method": {"name": "r²SCAN by independent particles, moved to HSE06's gap, without excitons, local fields, phonons or spin–orbit coupling", "program": "dft", "known_error": "In our tests on 54 crystals with direct gaps over 1.2 eV, it missed the refractive index measured below the gap by 3% on average, while Abbe numbers were about a quarter too high, and absorption near the edge was often only half the measured."}, "notes": ["If p, d or f levels of Ir and Bi form a band edge, spin–orbit coupling mixes them, which can brighten a weak or forbidden transition, though not one that parity forbids, and can shrink the spread between polarisations.", "The onsets share the error of HSE06's gap. In our tests on eight compounds of Cr, Fe, Co or Ni without moments, HSE06's gap was always wider than the measured one, by 0.5 to 2.3 eV, about as much as it lay above plain r²SCAN's.", "The remaining notes are on the crystal's structure and ground state.", "r²SCAN puts the magnetic metals Cr, Fe and Co too low in energy beside many of their compounds, so one that has been made can seem unstable, most of all where that element is among its competing phases.", "Without spin–orbit coupling, the gap in r²SCAN of a compound of Pb, Bi or Po can be far wider than the real one, as it is in PbTe and Bi₂Te₃.", "With spin–orbit coupling a gap in r²SCAN is usually too narrow, so it needn't be nearer the real one than the gap without."], "caution": "Some of these results are doubtful; see the notes after them.", "values": {"refractive_index_at_long_wavelengths": 4.17, "electronic_permittivity": 17.4, "refractive_index_at_589_nm": 5.56, "refractive_index_at_589_nm_by_polarisation": {"along b": 5.49, "at 32° from a": 5.57, "at 42° from c": 5.6}, "birefringence_at_long_wavelengths": 0.016, "birefringence_at_589_nm": 0.108, "abbe_number": null, "onset_of_direct_absorption_at_1_per_μm_eV": 1.53, "onset_above_band_gap_eV": 0.34, "onset_of_direct_absorption_at_10_per_μm_eV": 1.93, "direct_absorption_at_589_nm_per_μm": 13, "efficiency_of_an_ideal_solar_cell_0.5_μm_thick_by_direct_absorption_percent": 23.4}, "structure": {"cell": {"a": 7.75, "b": 4.468, "c": 14.82, "beta": 99.89}, "sites": [["Zr", "1a", 0, 0, 0], ["Zr", "1a", 0.2449, 0, 0.7489], ["Zr", "1a", 0.4934, 0, 0.4922], ["Zr", "1a", 0.7517, 0, 0.2504], ["Zr", "1b", 0.2468, 0.5, 0.2509], ["Zr", "1b", 0.4946, 0.5, 0.9998], ["Zr", "1b", 0.7474, 0.5, 0.7481], ["Zr", "1b", 0.9971, 0.5, 0.492], ["Co", "1a", 0.0617, 0, 0.188], ["Co", "1a", 0.308, 0, 0.9374], ["Co", "1a", 0.8102, 0, 0.4324], ["Co", "1b", 0.3079, 0.5, 0.432], ["Ir", "1a", 0.5576, 0, 0.6834], ["Ir", "1b", 0.0587, 0.5, 0.6838], ["Ir", "1b", 0.5606, 0.5, 0.1872], ["Ir", "1b", 0.8104, 0.5, 0.9373], ["Bi", "1a", 0.1224, 0, 0.3718], ["Bi", "1a", 0.3618, 0, 0.1217], ["Bi", "1a", 0.6111, 0, 0.8751], ["Bi", "1a", 0.8684, 0, 0.614], ["Bi", "1b", 0.1324, 0.5, 0.8766], ["Bi", "1b", 0.3688, 0.5, 0.6146], ["Bi", "1b", 0.6246, 0.5, 0.3776], ["Bi", "1b", 0.8848, 0.5, 0.1286]], "relaxed_in": "r²SCAN", "starting_structure": "a calculated one from the Open Quantum Materials Database"}, "ground_state": {"method": "r²SCAN", "program": "dft", "energy_above_hull_meV_per_atom": 15, "magnetic_order": "none"}, "notes_on_the_results": {"notes": ["Every transition is moved up by 0.22 eV, which makes the least direct gap 1.35 eV, as in HSE06. The band gap in HSE06 is 1.19 eV, and without phonons nothing is absorbed between the two.", "The transition across r²SCAN's least direct gap, at Γ, is weak: its Kane energy 2|p|²/m is 0.21 eV, as a mean over polarisations. That is summed over the 2 transitions within about 0.03 eV of the lowest. The first transition at that point whose mean Kane energy is 1 eV or more lies 0.15 eV higher.", "Some polarisation reaches 1 per μm at 1.51 eV, and at 1.60 eV all of them do, a spread of 0.09 eV. The first polarisation lies along b and the last nearly perpendicular to the ab plane, 90° apart.", "Up to 8 eV, the mean ε₂, smoothed by 0.1 eV, has a peak of 28 at 2.6 eV.", "Light of 589 nm lies above the direct gap, so the index there is the real part of a complex one, which we haven't tested and which can change fast with the wavelength. The mean index rises by 0.1853 from 656 to 486 nm, for an Abbe number of 24.7, which doesn't count, since the crystal absorbs at or near those wavelengths.", "Sunlight (AM1.5G) offers 40.3 mA/cm² above the band gap of 1.19 eV, of which a film 500 nm thick on a mirror, with no reflection at its front, absorbs 28.6 by direct transitions. With only the radiative loss of a perfect absorber with that gap, a film's efficiency would be 23.4%.", "Spin–orbit coupling, which is left out, narrows the least direct gap by 0.15 eV, and may move the onsets by as much.", "The remaining notes are on the crystal's structure and ground state.", "The ground state's band edges weren't searched for again with spin–orbit coupling, so its gap with that may be too wide."]}, "run_times": {"this_property": ["HSE06 single point with band energies (24 atoms, 32 k-points, bands at 5 k-points): 74 s on 32 vCPUs (AMD EPYC).", "r²SCAN single point with independent-particle optics (24 atoms, 40 k-points, 20-point k-mesh for the optics, 352 bands, k·p interpolation between the k-points): 8.6 min on 4 vCPUs (AMD EPYC).", "r²SCAN single point with independent-particle optics (24 atoms, 40 k-points, 1 k-point for the optics, 114 empty bands): 69 s on 16 vCPUs (Intel Xeon).", "Together these used 92 vCPU-minutes."]}}